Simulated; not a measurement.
{"formula": "SrLa2Fe2O7", "space_group": "I4mm", "property": "surface energy and band edges", "of": {"face": "(1 0 2)", "terminations": ["FeO2, with FeO2 at 0.42 Å and La at 0.62 Å beneath it as cut", "Sr, with O at 0.14 Å beneath it as cut"]}, "method": {"name": "r²SCAN+U (U = 2.5 eV on Fe) on a slab, with HSE06 for the band edges that are marked so", "program": "dft", "known_error": "We haven't tested such a face's values against measurement."}, "notes": ["The slab was started in the crystal's magnetic order, and no other was tried at the face.", "The moments are sizes, for each element's outermost atoms, however deep those lie. Each is within a sphere whose radius is about 0.4 of its atom's shortest bond, so a change in that bond at the face changes the value by that alone.", "The slab's two sides differ, so its energy and stress are their means, and any pair of numbers is in the order of the terminations.", "With a U, the d or f electrons at a face may have several states, and no other was sought.", "The slab is bare and stoichiometric. A learned potential (PET-OMat) chose its cut and starting positions, from which r²SCAN+U relaxed it, with its middle held. A reconstruction may have been missed.", "The remaining notes are on the crystal's structure and ground state.", "In our tests on oxides, the gap in r²SCAN with a U missed measured ones by 0.5 eV on average, and was about as often too wide as too narrow.", "r²SCAN+U can choose the wrong magnetic order, or give one to a crystal that really has none."], "caution": "Some of these results are doubtful; see the notes after them.", "values": {"mean_surface_energy_J_per_m2": null, "ionisation_energy_eV": null, "electron_affinity_eV": null, "mean_tensile_surface_stress_averaged_over_directions_N_per_m": 0.9, "outer_atoms_move_out_from_slab_middle_A": [{"Fe": -0.17, "O": {"least": -0.14, "greatest": 0.12}}, {"Sr": -0.31}], "moment_within_spheres_of_topmost_atoms_μB": [{"Fe": 3.69}, {"Fe": 3.68}], "their_moment_within_spheres_in_the_crystal_μB": [{"Fe": 3.86}, {"Fe": 3.87}]}, "structure": {"cell": {"a": 3.905, "c": 20.406}, "sites": [["Sr", "2a", 0, 0, 0], ["La", "2a", 0, 0, 0.177], ["La", "2a", 0, 0, 0.3654], ["Fe", "2a", 0, 0, 0.5821], ["Fe", "2a", 0, 0, 0.7787], ["O", "2a", 0, 0, 0.4805], ["O", "2a", 0, 0, 0.683], ["O", "2a", 0, 0, 0.882], ["O", "4b", 0, 0.5, 0.0903], ["O", "4b", 0, 0.5, 0.2815]], "relaxed_in": "r²SCAN+U (U = 2.5 eV on Fe)", "starting_structure": "a calculated one from the Materials Project", "slab": {"atoms": 216, "thickness_A": 16.4, "surface_cell": {"a": 7.81, "b": 21.85, "gamma": 90.0}}}, "ground_state": {"method": "r²SCAN+U", "program": "dft", "energy_above_hull_meV_per_atom": 31, "magnetic_order": "antiferromagnetic"}, "notes_on_the_results": {"notes": ["Relaxed in a learned potential, the crystal would itself distort in this face's cell. That may have lowered the surface energy by up to 0.16 J/m², so it isn't given as a value. The slab's free planes may have distorted too, so its other values are less sure.", "Once relaxed, the slab seems to have an electric field inside, which tilts its levels from one face to the other. So its levels are unreliable, and aren't given as values.", "The slab has a gap of at most 0.8 eV. That may be because its faces have states of their own or charge passes between them, but also because its d or f electrons have filled other orbitals than in the crystal, so all its values are doubtful.", "The cut breaks 18.8 La–O (2.60 to 2.89 Å), 9.4 Sr–O (2.68 to 2.79 Å) and 7.0 Fe–O (1.95 to 2.07 Å) bonds per nm², for the two new faces together.", "Another cut of this face, which the learned potential puts about as low or lower, wasn't calculated to the end or failed a check."]}, "run_times": {"this_property": ["The learned potential PET-OMat, first guess at the structure, which DFT may not use (24 atoms): 8 s on 4 vCPUs (Intel Xeon).", "The learned potential PET-OMat, screening and relaxations of candidate slabs, 10 runs: from 8 s (at most 96 atoms) to 9.6 min (at most 96 atoms, 9 faces) on 16 vCPUs, summing to 36 min.", "r²SCAN+U single point, 11 runs (spin-polarised, cell with vacuum): from 8.6 min (216 atoms, 8 k-points) to 2.2 h (192 atoms, 28 k-points) on 32 vCPUs (Intel Xeon), summing to 8.9 h.", "r²SCAN+U single point, 3 runs (24 atoms, spin-polarised): from 78 s (40 k-points) to 1.7 min (42 k-points) on 4 vCPUs (Intel Xeon), summing to 4.5 min.", "r²SCAN+U single point, 22 runs (spin-polarised): from 28 s (24 atoms, 66 k-points) to 28 min (192 atoms, 6 k-points, cell with vacuum) on 16 vCPUs (Intel Xeon), summing to 3.5 h.", "r²SCAN+U relaxation in a fixed cell, 5 runs (spin-polarised, cell with vacuum): from 5.7 min (72 atoms, 6 k-points, 8 steps) to 43 min (216 atoms, 3 k-points, 8 steps) on 16 vCPUs (Intel Xeon), summing to 96 min.", "r²SCAN+U relaxation in a fixed cell (216 atoms, 6 k-points, spin-polarised, cell with vacuum, 9 steps): 23 min on 32 vCPUs (Intel Xeon).", "r²SCAN+U single point with band energies, 2 runs (216 atoms, 8 k-points, bands at 11 k-points, spin-polarised, cell with vacuum): 25 to 33 min each on 32 vCPUs (Intel Xeon).", "r²SCAN+U single point with band energies (24 atoms, 20 k-points, bands at 1 k-point, spin-polarised): 40 s on 4 vCPUs (Intel Xeon).", "r²SCAN+U single point with band energies (120 atoms, 12 k-points, bands at 22 k-points, spin-polarised, cell with vacuum): 15 min on 16 vCPUs (Intel Xeon).", "HSE06 single point with band energies (24 atoms, 20 k-points, bands at 7 k-points, spin-polarised): 2.5 min on 16 vCPUs (Intel Xeon).", "HSE06 single point, 2 runs (144 atoms, 3 k-points, spin-polarised, cell with vacuum): 16 to 19 min each on 32 vCPUs (Intel Xeon).", "HSE06 single point (72 atoms, 6 k-points, spin-polarised, cell with vacuum): 18 min on 16 vCPUs (Intel Xeon).", "r²SCAN+U single point, out of memory (264 atoms, 20 k-points, spin-polarised, cell with vacuum): 16 s on 32 vCPUs (Intel Xeon).", "Together these used 449 vCPU-hours.", "These runs were for 9 cuts of its faces together."]}}